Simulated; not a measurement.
{"material": "LuCu2In", "structure_type": "space group Fm-3m", "space_group": "Fm-3m (225)", "method": "Plane-wave PAW DFT, on a perfect, fully ordered crystal. r²SCAN, PBEsol and RPBE each relaxed it at 0 K within its space group, and searched its primitive cell for a lower electronic or magnetic state. Each keeps its own lattice. The main method is r²SCAN, whose lattice and moments any further method takes, with no such search. Spin–orbit coupling is left out unless it's named. Each film or square line is a flawless single crystal at 295 K, with the bulk's bands, and with walls that are assumed to scatter every electron diffusely. Grain boundaries, liners, surface states and confinement are left out, so the narrowest widths only show that model's limit. It's solved in the relaxation-time approximation, in which each state takes the transport time of the nearest patch of the Fermi surface in the bulk's full Boltzmann solution for scattering by phonons. A mean is over 192 evenly spread orientations, as for long grains in series.", "lab_check": "This model passed its lab check on elemental metals' films. With diffuse faces the main method differed from 16 measured rises in resistivity of thin single-crystal films, of 6 elemental metals and nearly all from one laboratory, by 39% on average (12 too low), where our limit for passing is 50%, and gave about half of the one magnet's. It differed from 12 less certain values by a factor of 1.5 on average. An earlier study of this model missed a stricter limit on more films. Lines are unchecked. No compound has a firm check.", "conventional_cell_by_method": {"r²SCAN": {"a_A": 6.4931}, "PBEsol": {"a_A": 6.4478}, "RPBE": {"a_A": 6.6482}}, "primitive_cell_in_r²SCAN": {"vectors_A": [[0.0, 3.2465, 3.2465], [3.2465, 0.0, 3.2465], [3.2465, 3.2465, 0.0]], "fractional_sites": [["Lu", 0.0, 0.0, 0.0], ["Cu", 0.25, 0.25, 0.25], ["Cu", 0.75, 0.75, 0.75], ["In", 0.5, 0.5, 0.5]]}, "largest_difference_from_a_fuller_solution_on_the_Cartesian_axes_at_5_to_20_nm_percent": {"r²SCAN": 0.2, "PBEsol": 0.3, "RPBE": 0.3, "r²SCAN with spin–orbit coupling": 0.2}, "widths_nm": [2, 3, 4, 5, 7, 10, 15, 20, 30, 50], "mean_resistivity_uohm_cm": {"r²SCAN": {"bulk": 14.0, "film": [45.8, 36.2, 31.0, 27.8, 24.0, 21.0, 18.6, 17.3, 16.1, 15.2], "line": [83.3, 60.5, 49.0, 42.0, 33.9, 27.8, 23.0, 20.6, 18.3, 16.4]}, "PBEsol": {"bulk": 13.8, "film": [44.3, 35.1, 30.2, 27.1, 23.4, 20.5, 18.2, 17.1, 15.9, 15.0], "line": [80.3, 58.4, 47.4, 40.7, 32.9, 27.1, 22.5, 20.2, 17.9, 16.2]}, "RPBE": {"bulk": 15.0, "film": [46.8, 37.1, 32.0, 28.8, 24.9, 21.9, 19.5, 18.3, 17.1, 16.2], "line": [84.0, 61.3, 49.8, 42.8, 34.8, 28.7, 23.9, 21.6, 19.2, 17.5]}, "r²SCAN with spin–orbit coupling": {"bulk": 14.2, "film": [46.2, 36.5, 31.4, 28.1, 24.3, 21.3, 18.8, 17.6, 16.4, 15.5], "line": [83.8, 60.9, 49.4, 42.3, 34.2, 28.1, 23.3, 20.9, 18.5, 16.7]}}, "least_and_most_of_the_orientations_tried_in_r²SCAN_uohm_cm": {"film": {"5 nm": [22.1, 32.0], "10 nm": [18.3, 22.8], "20 nm": [16.2, 18.1]}, "line": {"5 nm": [32.4, 46.7], "10 nm": [23.3, 29.7], "20 nm": [18.6, 21.4]}}, "by_top_face_in_r²SCAN_uohm_cm": {"(001), with the current along [110]": {"film": {"5 nm": 24.5, "10 nm": 19.4, "20 nm": 16.6}, "line": {"5 nm": 46.0, "10 nm": 29.3, "20 nm": 21.0}}, "(001), with the current at right angles to [110]": {"film": {"5 nm": 24.5, "10 nm": 19.4, "20 nm": 16.6}, "line": {"5 nm": 46.0, "10 nm": 29.2, "20 nm": 21.0}}, "(110), with the current along [1-10]": {"film": {"5 nm": 28.6, "10 nm": 21.9, "20 nm": 17.9}, "line": {"5 nm": 46.0, "10 nm": 29.2, "20 nm": 21.0}}, "(110), with the current at right angles to [1-10]": {"film": {"5 nm": 22.1, "10 nm": 18.3, "20 nm": 16.2}, "line": {"5 nm": 32.4, "10 nm": 23.3, "20 nm": 18.6}}, "(111), with the current along [10-1]": {"film": {"5 nm": 32.0, "10 nm": 22.8, "20 nm": 18.1}, "line": {"5 nm": 46.7, "10 nm": 29.7, "20 nm": 21.4}}, "(111), with the current at right angles to [10-1]": {"film": {"5 nm": 32.0, "10 nm": 22.8, "20 nm": 18.1}, "line": {"5 nm": 41.7, "10 nm": 27.8, "20 nm": 20.6}}}, "mean_resistivity_of_a_10_nm_line": {"range_across_methods_as_percent_of_their_mean": 5.9, "over_copper's_in_the_same_functional": {"r²SCAN": 3.42, "PBEsol": 3.37, "RPBE": 3.31, "r²SCAN with spin–orbit coupling": 3.46}}, "mean_resistivity_of_a_5_nm_line": {"range_across_methods_as_percent_of_their_mean": 5.2, "over_copper's_in_the_same_functional": {"r²SCAN": 2.89, "PBEsol": 2.83, "RPBE": 2.78, "r²SCAN with spin–orbit coupling": 2.92}}, "run_times": ["r²SCAN relaxation of the crystal, with a search for lower electronic states, in the DFT code (4 atoms): 59 s on 32 vCPUs (Intel Xeon).", "PBEsol relaxation of the crystal, with a search for lower electronic states, in the DFT code (4 atoms): 21 s on 32 vCPUs (AMD EPYC).", "RPBE relaxation of the crystal, with a search for lower electronic states, in the DFT code (4 atoms): 37 s on 32 vCPUs (AMD EPYC 9755).", "r²SCAN phonons and phonon-limited resistivity, in the DFT code (4 atoms): 54 s on one H100.", "PBEsol phonons and phonon-limited resistivity, in the DFT code (4 atoms): 89 s on one H100.", "RPBE phonons and phonon-limited resistivity, in the DFT code (4 atoms): 52 s on one H100.", "r²SCAN with spin–orbit coupling phonons and phonon-limited resistivity, in the DFT code (4 atoms): 2,978 s on 32 vCPUs (AMD EPYC 9755)."]}